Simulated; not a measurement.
{"formula": "Cs2CaTa6Cl18", "space_group": "R-3", "property": "band gap under pressure", "method": {"name": "r²SCAN, from cells of slightly less and more volume with the shape and atoms relaxed, at 0 K", "program": "dft", "known_error": "In our tests of r²SCAN on nine mostly stiff crystals without moments, the gap's dE/d ln V was on average 1.0 eV from the measured one and its dE/dP 7 meV per GPa, though a soft crystal's error per GPa can be many times that."}, "notes": ["The slopes leave out spin–orbit coupling, which can change them.", "The remaining notes are on the crystal's structure and ground state.", "The gap of a halide in r²SCAN is typically 25 to 35% too narrow, by our tests.", "With spin–orbit coupling a gap in r²SCAN is usually too narrow, so it needn't be nearer the real one than the gap without."], "caution": "Some of these results are doubtful; see the notes after them.", "structure": {"cell": {"a": 9.504, "c": 26.023}, "sites": [["Cs", "6c", 0, 0, 0.2754], ["Ca", "3a", 0, 0, 0], ["Ta", "18f", 0.041, 0.1922, 0.5451], ["Cl", "18f", 0.0144, 0.2453, 0.938], ["Cl", "18f", 0.0486, 0.2299, 0.392], ["Cl", "18f", 0.0544, 0.2578, 0.1662]], "relaxed_in": "r²SCAN", "starting_structure": "a calculated one from the Materials Cloud three-dimensional crystals database, as copied in the data set Massive Atomic Diversity"}, "values": {"gap_slope_with_pressure_meV_per_GPa": -17.1, "gap_slope_with_log_volume_eV": 0.39, "least_direct_gap_slope_with_log_volume_eV": 0.69, "hydrostatic_bulk_modulus_GPa": 22.5}, "ground_state": {"method": "r²SCAN", "program": "dft", "energy_above_hull_meV_per_atom": 0, "band_gap_eV": 1.55, "band_gap_with_spin_orbit_eV": 1.42, "magnetic_order": "none"}, "notes_on_the_results": {"notes": ["With 2% less and more volume (steps of 0.02 in ln V), and the shape and atoms relaxed, the pressure changes by +0.49 and −0.41 GPa, which is a bulk modulus of 22.5 GPa. Each 1% of volume changes a by 0.40% and c by 0.20%.", "The r²SCAN gap changes by −8 meV when squeezed and by +8 meV when stretched, so dE/d ln V is 0.39 eV and dE/dP is −17.1 meV per GPa.", "The least direct gap changes by −13 meV when squeezed and by +14 meV when stretched, so its dE/d ln V is 0.69 eV and its dE/dP is −30.6 meV per GPa.", "A slope of under 1 eV in the volume is within the method's error, so even its sign is unsure."]}, "run_times": {"this_property": ["r²SCAN relaxation in a fixed cell, 7 runs (27 atoms, 4×4×4 k-mesh): from 15 s (3 steps) to 26 s (4 steps) on 16 vCPUs (AMD EPYC), summing to 2.4 min.", "r²SCAN single point with band energies, 3 runs (27 atoms, 16 k-points, bands at 28 k-points): 13 to 15 s each on 16 vCPUs (AMD EPYC), summing to 42 s.", "Together these used 50 vCPU-minutes."]}}